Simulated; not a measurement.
{"formula": "Ac2PH2I", "space_group": "P-3m1", "property": "relaxed structure and formation energy", "method": {"name": "r²SCAN", "program": "dft", "known_error": "On compounds other than oxides and halides in our tests, it missed measured formation enthalpies by 0.06 eV per atom and volumes by 1.6% on average."}, "notes": ["A learned potential took the relaxation's first steps, and DFT finished it. No distortion of lower symmetry was looked for, except any that an order of spins or orbitals brings, so the crystal may be unstable against one.", "The values with spin–orbit coupling rest on a further run, with no atom moved. All the others leave it out.", "The hull is built from a list of measured and predicted phases of these elements, in the same method. Most of those were relaxed by a learned potential and then loosely by DFT, which in a few left the potential's cell as it was.", "The formation energy leaves out zero-point energy, which matters with so much hydrogen.", "Our list of phases has no other structure of this formula, so none was compared.", "Actinium has no stable isotope, so this crystal is radioactive.", "The gap in r²SCAN is typically 20 to 30% too narrow, by our tests."], "structure": {"cell": {"a": 4.328, "c": 8.927}, "sites": [["Ac", "2d", "1/3", "2/3", 0.2062], ["P", "1a", 0, 0, 0], ["H", "2d", "1/3", "2/3", 0.7575], ["I", "1b", 0, 0, 0.5]], "relaxed_in": "r²SCAN", "before_relaxation": {"source": "a calculated one from the Alexandria database", "space_group": "P-3m1", "cell": {"a": 4.318, "c": 8.879}, "sites": [["Ac", "2d", "1/3", "2/3", 0.2063], ["P", "1a", 0, 0, 0], ["H", "2d", "1/3", "2/3", 0.7579], ["I", "1b", 0, 0, 0.5]]}}, "values": {"formation_energy_eV_per_atom": -1.344, "energy_above_hull_meV_per_atom": 0, "cohesive_energy_eV_per_atom": 4.07, "band_gap_eV": 1.95, "gap_is_direct": false, "least_direct_gap_eV": 2.15, "density_g_per_cm3": 7.04, "volume_Å3_per_atom": 24.13, "magnetic_order": "none", "formation_energy_with_spin_orbit_eV_per_atom": -1.336, "band_gap_with_spin_orbit_eV": 1.94, "least_direct_gap_with_spin_orbit_eV": 2.07, "dimensions_of_bonding": 3, "is_polar": false, "nearest_neighbours_Å": {"Ac–H": 2.52, "Ac–P": 3.1, "H–I": 3.39}, "neighbours": {"Ac": "3 H at 2.52 Å, 3 P at 3.10 Å and 3 I at 3.62 Å", "P": "6 Ac at 3.10 Å", "H": "3 Ac at 2.52 Å", "I": "6 H at 3.39 Å and 6 Ac at 3.62 Å"}, "lowest_mixture_of_other_formulas": [{"formula": "AcH2I", "space_group": "P-3m1", "share_of_atoms": 0.667, "formation_energy_eV_per_atom": -1.115, "structure_is_from": "Alexandria"}, {"formula": "AcP", "space_group": "Fm-3m", "share_of_atoms": 0.333, "formation_energy_eV_per_atom": -1.75, "structure_is_by_analogy": true}], "energy_above_that_mixture_meV_per_atom": -17}, "notes_on_the_results": {"notes": ["Through its 3 P, 3 H and 3 I, Ac shares faces with 6 Ac, edges with 6 Ac, and corners with 6 Ac.", "The formation energy is relative to fcc Ac, black P (measured enthalpies usually start from red P or else from white P, which lies higher), H₂ molecules and solid I₂.", "No moments survive from a start with parallel spins.", "The band gap is indirect, from Γ to M. The least direct gap lies at Γ."]}, "run_times": {"relaxation_and_ground_state": ["The learned potential PET-MAD, first guess at the structure, which DFT may not use (6 atoms): 10 s on 4 vCPUs (Intel Xeon).", "r²SCAN single point, 3 runs (6 atoms): from 5 s (75 k-points) to 11 s (375 k-points) on 4 vCPUs (AMD EPYC), summing to 26 s.", "r²SCAN relaxation (6 atoms, 81 k-points, 6 steps): 16 s on 4 vCPUs (AMD EPYC).", "r²SCAN single point with band energies, 3 runs (6 atoms, 81 k-points): from 7 s (bands at 19 k-points) to 11 s (bands at 68 k-points) on 4 vCPUs (AMD EPYC), summing to 27 s.", "r²SCAN+SOC single point with band energies (6 atoms, 75 k-points, bands at 8 k-points): 16 s on 4 vCPUs (AMD EPYC).", "Together these used 6.3 vCPU-minutes."]}}